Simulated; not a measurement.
{"formula": "Ba2CaSn2", "space_group": "C2/m", "property": "relaxed structure and formation energy", "method": {"name": "r²SCAN", "program": "dft", "known_error": "On alloys and other crystals with few anions or none in our tests, it missed measured formation enthalpies by 0.05 eV per atom and volumes by 1.5% on average. Its competing phases and elements may have used any of our builds. Put on one zero, their energies agreed within 0.13 meV per atom in nine of ten, but about one magnetic run in fifty ended in another state."}, "notes": ["A learned potential took the relaxation's first steps, and DFT finished it. No distortion of lower symmetry was looked for, except any that an order of spins or orbitals brings, so the crystal may be unstable against one.", "The values with spin–orbit coupling rest on a further run, with no atom moved. All the others leave it out.", "The hull is built from a list of measured and predicted phases of these elements, in the same method. Most of those were relaxed by a learned potential and then loosely by DFT, which in a few left the potential's cell as it was.", "A label such as Ba1 counts that element's sites, in the structure's order.", "The formation energy is relative to bcc Ba, fcc Ca and grey Sn.", "Our list of phases has no other structure of this formula, so none was compared.", "r²SCAN puts grey tin, the reference for Sn, about 0.1 eV per atom too far below white tin, the metal (against the real difference in Mehl et al., arXiv:2010.07168). So a metal's formation energy can be about 0.1 eV too high for each Sn atom, as our fit to measured intermetallics also finds, with a wide scatter. That changes its energy above the hull only where elemental Sn is a competing phase."], "caution": "Some of these results are doubtful; see the notes after them.", "structure": {"cell": {"a": 13.477, "b": 5.299, "c": 12.736, "beta": 119.91}, "sites": [["Ba", "4i", 0.0152, 0, 0.1812], ["Ba", "4i", 0.1759, 0, 0.5944], ["Ca", "4i", 0.2832, 0, 0.1293], ["Sn", "4i", 0.3718, 0, 0.9325], ["Sn", "4i", 0.4844, 0, 0.611]], "relaxed_in": "r²SCAN", "before_relaxation": {"source": "a calculated one from the Alexandria database", "space_group": "C2/m", "cell": {"a": 13.567, "b": 5.29, "c": 12.762, "beta": 119.69}, "sites": [["Ba", "4i", 0.0155, 0, 0.1801], ["Ba", "4i", 0.1788, 0, 0.5966], ["Ca", "4i", 0.2839, 0, 0.1289], ["Sn", "4i", 0.371, 0, 0.9306], ["Sn", "4i", 0.4832, 0, 0.6104]]}}, "values": {"formation_energy_eV_per_atom": -0.762, "energy_above_hull_meV_per_atom": 71, "cohesive_energy_eV_per_atom": 3.3, "band_gap_eV": 0.0, "states_at_fermi_level_per_eV_per_atom": 0.08, "unenhanced_sommerfeld_coefficient_mJ_per_K2_per_mol_of_atoms": 0.18, "density_g_per_cm3": 4.65, "volume_Å3_per_atom": 39.42, "magnetic_order": "none", "formation_energy_with_spin_orbit_eV_per_atom": -0.765, "band_gap_with_spin_orbit_eV": 0.0, "states_at_fermi_level_with_spin_orbit_per_eV_per_atom": 0.09, "dimensions_of_bonding": 3, "is_polar": false, "nearest_neighbours_Å": {"Sn–Sn": 2.99, "Ca–Sn": 3.22, "Ba–Sn": 3.59}, "neighbours": {"Ba1": "6 Sn (2 at 3.69, 2 at 3.74 and 2 at 3.83 Å), 4 Ca (2 at 3.90, 1 at 3.98 and 1 at 3.99 Å) and 5 Ba at 4.42 to 4.71 Å [1 more Sn at 4.67 Å]", "Ba2": "6 Sn at 3.59 to 4.06 Å, 7 Ba at 4.11 to 4.71 Å and 2 Ca at 4.22 Å", "Ca": "4 Sn (2 at 3.22, 1 at 3.23 and 1 at 3.27 Å), 6 Ba at 3.90 to 4.22 Å and 2 Ca at 3.97 Å", "Sn1": "1 Sn at 2.99 Å, 3 Ca (2 at 3.22 and 1 at 3.27 Å) and 5 Ba (2 at 3.69, 1 at 3.76 and 2 at 3.83 Å)", "Sn2": "1 Sn at 3.06 Å, 1 Ca at 3.23 Å and 7 Ba at 3.59 to 4.06 Å"}, "lowest_mixture_of_other_formulas": [{"formula": "BaCaSn", "space_group": "Pnma", "share_of_atoms": 0.6, "formation_energy_eV_per_atom": -0.826, "structure_is_from": "the Materials Project"}, {"formula": "BaSn", "space_group": "Cmcm", "share_of_atoms": 0.4, "formation_energy_eV_per_atom": -0.846, "structure_is_from": "the Materials Project"}], "energy_above_that_mixture_meV_per_atom": 71}, "notes_on_the_results": {"notes": ["The states at the Fermi level are averaged over about 0.1 eV. Its bands overlap so little that this average may be what gives it most of them, so they and the Sommerfeld coefficient are only rough.", "No moments survive from a start with parallel spins.", "Any gap is under 0.05 eV, as the valence and conduction bands touch or nearly do.", "With spin–orbit coupling it has no gap, as the valence and conduction bands touch. Without it there is none, as they touch.", "Its bands, in r²SCAN, touch or overlap only slightly, and that functional can close a real gap."]}, "run_times": {"relaxation_and_ground_state": ["The learned potential PET-MAD, first guess at the structure, which DFT may not use (10 atoms): 11 s on 4 vCPUs (Intel Xeon).", "r²SCAN single point, 2 runs (10 atoms): 18 s (80 k-points, light settings) and 23 s (30 k-points, spin-polarised) on 4 vCPUs (AMD EPYC).", "r²SCAN single point (10 atoms, 80 k-points, spin-polarised, light settings): 12 s on 16 vCPUs (AMD EPYC).", "r²SCAN relaxation, 2 runs (10 atoms): 13 s (240 k-points, 2 steps) and 15 s (120 k-points, 5 steps) on 16 vCPUs (AMD EPYC).", "r²SCAN single point with band energies, 2 runs (10 atoms, 144 k-points): 10 s (bands at 29 k-points) and 26 s (bands at 181 k-points) on 16 vCPUs (AMD EPYC).", "r²SCAN single point with density of states (10 atoms, 72 k-points, 576-point k-mesh for the density of states): 18 s on 16 vCPUs (AMD EPYC).", "r²SCAN+SOC single point with density of states (10 atoms, 72 k-points, 576-point k-mesh for the density of states): 3.2 min on 16 vCPUs (AMD EPYC).", "r²SCAN+SOC single point with band energies (10 atoms, 72 k-points, bands at 14 k-points): 20 s on 16 vCPUs (AMD EPYC).", "Together these used 86 vCPU-minutes."]}}